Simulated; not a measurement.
{"material": "Nb2SnC", "structure_type": "space group P6_3/mmc", "space_group": "P6_3/mmc (194)", "method": "Plane-wave PAW DFT, on a perfect, fully ordered crystal. r²SCAN, PBEsol and RPBE each relaxed it at 0 K within its space group, and searched its primitive cell for a lower electronic or magnetic state. Each keeps its own lattice. The main method is r²SCAN, whose lattice and moments any further method takes, with no such search. Spin–orbit coupling is left out unless it's named. Each film or square line is a flawless single crystal at 295 K, with the bulk's bands, and with walls that are assumed to scatter every electron diffusely. Grain boundaries, liners, surface states and confinement are left out, so the narrowest widths only show that model's limit. It's solved in the relaxation-time approximation, in which each state takes the transport time of the nearest patch of the Fermi surface in the bulk's full Boltzmann solution for scattering by phonons. A mean is over 192 evenly spread orientations, as for long grains in series.", "lab_check": "This model passed its lab check on elemental metals' films. With diffuse faces the main method differed from 16 measured rises in resistivity of thin single-crystal films, of 6 elemental metals and nearly all from one laboratory, by 39% on average (12 too low), where our limit for passing is 50%, and gave about half of the one magnet's. It differed from 12 less certain values by a factor of 1.5 on average. An earlier study of this model missed a stricter limit on more films. Lines are unchecked. No compound has a firm check.", "conventional_cell_by_method": {"r²SCAN": {"a_A": 3.265, "c_A": 13.7842}, "PBEsol": {"a_A": 3.2301, "c_A": 13.7607}, "RPBE": {"a_A": 3.2817, "c_A": 13.9889}}, "primitive_cell_in_r²SCAN": {"vectors_A": [[3.265, 0.0, 0.0], [-1.6325, 2.8276, 0.0], [0.0, 0.0, 13.7842]], "fractional_sites": [["Nb", 0.3333, 0.6667, 0.5826], ["Nb", 0.6667, 0.3333, 0.0826], ["Nb", 0.6667, 0.3333, 0.4174], ["Nb", 0.3333, 0.6667, 0.9174], ["Sn", 0.3333, 0.6667, 0.25], ["Sn", 0.6667, 0.3333, 0.75], ["C", 0.0, 0.0, 0.0], ["C", 0.0, 0.0, 0.5]]}, "largest_difference_from_a_fuller_solution_on_the_Cartesian_axes_at_5_to_20_nm_percent": {"r²SCAN": 0.5, "PBEsol": 0.5, "RPBE": 0.4, "r²SCAN with spin–orbit coupling": 0.4}, "widths_nm": [2, 3, 4, 5, 7, 10, 15, 20, 30, 50], "mean_resistivity_uohm_cm": {"r²SCAN": {"bulk": 19.5, "film": [49.0, 39.9, 35.1, 32.1, 28.5, 25.7, 23.5, 22.4, 21.4, 20.6], "line": [82.8, 61.8, 51.2, 44.8, 37.4, 31.8, 27.5, 25.3, 23.3, 21.7]}, "PBEsol": {"bulk": 16.3, "film": [44.0, 35.5, 31.0, 28.2, 24.8, 22.2, 20.1, 19.1, 18.1, 17.3], "line": [76.5, 56.6, 46.5, 40.4, 33.4, 28.1, 23.9, 21.9, 19.9, 18.4]}, "RPBE": {"bulk": 18.9, "film": [48.1, 39.1, 34.3, 31.3, 27.7, 25.0, 22.8, 21.8, 20.7, 19.9], "line": [81.5, 60.7, 50.2, 43.9, 36.5, 31.0, 26.7, 24.6, 22.6, 21.0]}, "r²SCAN with spin–orbit coupling": {"bulk": 20.4, "film": [50.8, 41.4, 36.4, 33.3, 29.6, 26.8, 24.5, 23.4, 22.3, 21.5], "line": [85.4, 63.9, 53.0, 46.4, 38.7, 33.0, 28.5, 26.4, 24.2, 22.6]}}, "least_and_most_of_the_orientations_tried_in_r²SCAN_uohm_cm": {"film": {"5 nm": [19.5, 50.4], "10 nm": [16.8, 40.3], "20 nm": [15.4, 35.1]}, "line": {"5 nm": [28.0, 70.7], "10 nm": [21.2, 49.9], "20 nm": [17.6, 39.7]}}, "by_top_face_in_r²SCAN_uohm_cm": {"(0001), with the current along [11-20]": {"film": {"5 nm": 19.5, "10 nm": 16.8, "20 nm": 15.4}, "line": {"5 nm": 31.0, "10 nm": 22.1, "20 nm": 17.8}}, "(0001), with the current at right angles to [11-20]": {"film": {"5 nm": 19.5, "10 nm": 16.8, "20 nm": 15.4}, "line": {"5 nm": 28.0, "10 nm": 21.2, "20 nm": 17.6}}, "(10-10), with the current along [-12-10]": {"film": {"5 nm": 24.6, "10 nm": 19.2, "20 nm": 16.5}, "line": {"5 nm": 31.0, "10 nm": 22.1, "20 nm": 17.8}}, "(10-10), with the current at right angles to [-12-10]": {"film": {"5 nm": 49.9, "10 nm": 40.1, "20 nm": 35.0}, "line": {"5 nm": 70.6, "10 nm": 49.9, "20 nm": 39.7}}, "(11-20), with the current along [1-100]": {"film": {"5 nm": 22.9, "10 nm": 18.7, "20 nm": 16.3}, "line": {"5 nm": 28.0, "10 nm": 21.2, "20 nm": 17.6}}, "(11-20), with the current at right angles to [1-100]": {"film": {"5 nm": 50.4, "10 nm": 40.3, "20 nm": 35.1}, "line": {"5 nm": 70.7, "10 nm": 49.9, "20 nm": 39.7}}, "(10-11), with the current along [-12-10]": {"film": {"5 nm": 24.6, "10 nm": 19.2, "20 nm": 16.5}, "line": {"5 nm": 31.1, "10 nm": 22.2, "20 nm": 17.9}}, "(10-11), with the current at right angles to [-12-10]": {"film": {"5 nm": 48.7, "10 nm": 39.2, "20 nm": 34.2}, "line": {"5 nm": 68.7, "10 nm": 48.7, "20 nm": 38.8}}}, "mean_resistivity_of_a_10_nm_line": {"range_across_methods_as_percent_of_their_mean": 16.0, "over_copper's_in_the_same_functional": {"r²SCAN": 3.91, "PBEsol": 3.5, "RPBE": 3.57, "r²SCAN with spin–orbit coupling": 4.06}}, "mean_resistivity_of_a_5_nm_line": {"range_across_methods_as_percent_of_their_mean": 14.0, "over_copper's_in_the_same_functional": {"r²SCAN": 3.09, "PBEsol": 2.82, "RPBE": 2.84, "r²SCAN with spin–orbit coupling": 3.2}}, "run_times": ["r²SCAN relaxation of the crystal, with a search for lower electronic states, in the DFT code (8 atoms): 75 s on 32 vCPUs (Intel Xeon).", "PBEsol relaxation of the crystal, with a search for lower electronic states, in the DFT code (8 atoms): 62 s on 32 vCPUs (AMD EPYC 9755).", "RPBE relaxation of the crystal, with a search for lower electronic states, in the DFT code (8 atoms): 60 s on 32 vCPUs (Intel Xeon).", "r²SCAN phonons and phonon-limited resistivity, in the DFT code (8 atoms): 81 s on one H100.", "PBEsol phonons and phonon-limited resistivity, in the DFT code (8 atoms): 930 s on 32 vCPUs (AMD EPYC 9755).", "RPBE phonons and phonon-limited resistivity, in the DFT code (8 atoms): 648 s on 32 vCPUs (AMD EPYC).", "r²SCAN with spin–orbit coupling phonons and phonon-limited resistivity, in the DFT code (8 atoms): 6,229 s on 32 vCPUs (Intel Xeon)."]}